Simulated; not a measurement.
{"title": "The resistivity that dilute C adds to Al2Ti", "method": "Plane-wave PAW DFT in our DFT code, at 570 eV with a Fermi–Dirac smearing of 0.1 eV. In a small cell of 72 sites, r²SCAN relaxed each defect from one or more shaken starts with no symmetry, and the lowest end was searched for lower electronic and magnetic states in each functional but LAK, which is run without spin, and only where r²SCAN finds no moment. A moment that gains under 0.01 eV is dropped. That form, and up to two within 0.2 eV of it, were then relaxed with their symmetry held in a large cell of 216 sites at the crystal's own lattice, which chose between them. The resistivity is that of a lone defect in the infinite metal, to all orders in the large cell's self-consistent potential (on 3×3×3 k-points), and is averaged over its equivalent sites and orientations. One at.% is one defect for each 100 of the crystal's atoms. At the Al site 2d, a separate search in that small cell began with the guest in holes beside the empty site, or in the place of an unlike neighbour that had moved onto it. A few of its lowest new ends were further starts, and were ranked in the large cell too. One is taken if it's lower by about 0.02 eV or more. PBEsol, RPBE and LAK take the same structure, scaled to their own volume of the crystal. It's the cold, dilute limit, with no phonons, clusters or Kondo effect, and with no spin–orbit coupling unless that is named.", "our tests": "In our r²SCAN tests on about ten symmetric defects in six good metals, a denser mesh or a smearing of 0.04 eV changed the resistivity by at most 2%, and a cell of half the size by at most 4% (or 5% for one very weak scatterer). On 28 impurities' places, about twice as many fresh starts of the same kinds found nothing lower by more than about 0.01 eV, but other kinds of start often did. The functionals' spread is no bound on the error. Every guest between the sites also had a separate search, which began with it in a host atom's place. That found a lower form for about one in twelve, all in compounds, and their records give that form or tell of it. About half of all the guests between the sites also had a wider search in VASP, which led to a form lower than ours for about 4% of them, so some of the rest probably have one too. Where H, B, C, N, O, F, P, S, Cl or Ar stands for a host atom, it was also searched from farther off that site. That found a lower form or pair at about one site in five, as their records say. Other guests had that search only in a few roomy hosts. About 600 of the searched sites also had a wider search in VASP, which led to a still lower form or pair at about 4% of them, so some of the rest probably have one too.", "lab check": "This method passed its lab check on elemental metals. The main method differed from the measured residual resistivities of 67 solutes and vacancies, in 12 elemental metals, by 30% on average, where our limit for passing is 35%. The 6 vacancies were off by a factor of 1.6 on average (5 too high), and the 12 solutes in cobalt by a factor of 1.6 on average (11 too low). The worst was a magnetic solute, too low by a factor of 4.9 in r²SCAN, but within a quarter in three other functionals. The main method differed from 6 less certain values, among them Ru's only two, by a factor of 2.3 on average. We found no measurement for Rh, Ir or a compound.", "host": {"formula": "Al2Ti", "structure": "space group Cmmm", "space group": "Cmmm (65)", "a, b and c in r²SCAN, Å": [3.916, 12.078, 3.99]}, "defects": [{"defect": "C between the sites", "the added resistivity in the dilute limit, in µΩ·cm per at.%, as a mean over directions": {"r²SCAN": 13.2, "PBEsol": 13.5, "RPBE": 13.8, "LAK": 13.5}, "the methods' range, as % of their mean": 4, "that resistivity along each axis, in r²SCAN": {"a": 10.5, "b": 13.0, "c": 16.1}, "that resistivity from the small cell, in r²SCAN": {"relaxed": 14.0}, "the relaxed defect, in r²SCAN": {"nearest atoms' distances from it, Å (and those of their sites in the perfect crystal)": ["1 Al at 2.01 (1.99)", "2 Al at 2.04 (2.00)", "2 Ti at 2.05 (1.96)", "1 Ti at 2.18 (2.16)"], "largest move of a host atom, Å": 0.1, "swelling of the crystal at a fixed number of sites, Å³, from the stress": 5.9, "Bader charge, e": -2.94, "host atoms' median Bader charges, e": {"Ti": 0.85}}, "search": {"starts": 7, "of which ended in this form": 4, "next lowest ends, in r²SCAN": [{"eV higher, in the small cell": 0.62, "nearest atoms": {"Al": 4, "Ti": 2}, "shortest distance, Å": 2.01}, {"eV higher, in the small cell": 0.81, "nearest atoms": {"Al": 4, "Ti": 2}, "shortest distance, Å": 1.98}, {"eV higher, in the small cell": 2.62, "nearest atoms": {"Al": 4, "Ti": 2}, "shortest distance, Å": 1.87}]}}, {"defect": "C bound to a vacancy on the Ti site", "the added resistivity in the dilute limit, in µΩ·cm per at.%, as a mean over directions": {"r²SCAN": 50.5, "PBEsol": 49.2, "RPBE": 49.9, "LAK": 49.8}, "the methods' range, as % of their mean": 3, "that resistivity along each axis, in r²SCAN": {"a": 36.6, "b": 54.6, "c": 60.4}, "that resistivity from the small cell, in r²SCAN": {"relaxed": 49.6, "with the host's atoms left on their sites": 49.1}, "the relaxed defect, in r²SCAN": {"nearest atoms' distances from it, Å (and those of their sites in the perfect crystal)": ["2 Al at 2.01 (2.00)", "2 Ti at 2.03 (1.96)", "1 Al at 2.05 (2.02)"], "largest move of a host atom, Å": 0.09, "distance from the site's middle, Å": 2.13, "swelling of the crystal at a fixed number of sites, Å³, from the stress": 2.4, "Bader charge, e": -2.75, "host atoms' median Bader charges, e": {"Ti": 0.85}}, "search": {"starts": 8, "of which ended in this form": 2, "next lowest ends, in r²SCAN": [{"eV higher, in the small cell": 0.39, "nearest atoms": {"Al": 3, "Ti": 2}, "shortest distance, Å": 2.01}, {"eV higher, in the small cell": 0.93, "nearest atoms": {"Al": 4, "Ti": 1}, "shortest distance, Å": 1.97}, {"eV higher, in the small cell": 1.52, "nearest atoms": {"Al": 4, "Ti": 1}, "shortest distance, Å": 1.98}]}}, {"defect": "C begun on the Al site 2b, with a host atom displaced", "the added resistivity in the dilute limit, in µΩ·cm per at.%, as a mean over directions": {"r²SCAN": 67.8, "PBEsol": 69.9, "RPBE": 69.7, "LAK": 66.3}, "the methods' range, as % of their mean": 5, "that resistivity along each axis, in r²SCAN": {"a": 45.2, "b": 68.4, "c": 89.8}, "that resistivity from the small cell, in r²SCAN": {"relaxed": 67.4, "with the host's atoms left on their sites": 18.2}, "the relaxed defect, in r²SCAN": {"nearest atoms' distances from it, Å (and those of their sites in the perfect crystal)": ["2 Al at 2.04 (2.00)", "1 Ti at 2.07 (1.94)", "1 Ti at 2.07 (1.98)", "1 Ti at 2.07 (4.35)", "1 Ti at 2.13 (2.14)"], "largest move of a host atom, Å": 2.6, "distance from the site's middle, Å": 2.01, "swelling of the crystal at a fixed number of sites, Å³, from the stress": 4.2, "Bader charge, e": -2.69, "host atoms' median Bader charges, e": {"Ti": 0.85}}, "search": {"starts": 10, "of which ended in this form": 1, "next lowest ends, in r²SCAN": [{"eV higher, in the large cell": 0.09, "nearest atoms": {"Al": 2, "Ti": 3}, "shortest distance, Å": 1.99}, {"eV higher, in the large cell": 0.09, "nearest atoms": {"Al": 3, "Ti": 2}, "shortest distance, Å": 1.97}, {"eV higher, in the small cell": 1.07, "nearest atoms": {"Ti": 4}, "shortest distance, Å": 2.24}]}, "doubts": ["Some of these results are doubtful; see the notes after them."], "notes_on_the_results": {"doubts": ["A host atom has moved 2.60 Å from its site, so the name says only how the defect began, and the method is less reliable for it."]}}, {"defect": "C in a hole 2.0 Å from a vacancy on the Al site 2d", "the added resistivity in the dilute limit, in µΩ·cm per at.%, as a mean over directions": {"r²SCAN": 15.6, "PBEsol": 16.4, "RPBE": 16.4, "LAK": 15.8}, "the methods' range, as % of their mean": 5, "that resistivity along each axis, in r²SCAN": {"a": 8.49, "b": 14.4, "c": 24.0}, "that resistivity from the small cell, in r²SCAN": {"relaxed": 15.2, "with the host's atoms left on their sites": 15.8}, "the relaxed defect, in r²SCAN": {"nearest atoms' distances from it, Å (and those of their sites in the perfect crystal)": ["2 Al at 1.95 (1.96)", "1 Al at 2.01 (1.97)", "2 Ti at 2.01 (1.89)"], "largest move of a host atom, Å": 0.12, "distance from the site's middle, Å": 2.02, "swelling of the crystal at a fixed number of sites, Å³, from the stress": 3.9, "Bader charge, e": -2.87, "host atoms' median Bader charges, e": {"Ti": 0.85}}, "search": {"starts": 7, "of which ended in this form": 1, "next lowest ends, in r²SCAN": [{"eV higher, in the large cell": 0.16, "nearest atoms": {"Al": 3, "Ti": 2}, "shortest distance, Å": 2.0}, {"eV higher, in the small cell": 1.39, "nearest atoms": {"Ti": 4, "Al": 4}, "shortest distance, Å": 2.33}]}, "doubts": ["Some of these results are doubtful; see the notes after them."], "notes_on_the_results": {"doubts": ["In r²SCAN it lies 0.2 eV above two separate defects, C between the sites and a vacancy on the Al site 2d, so it's probably only metastable against parting into those."]}}, {"defect": "C bound to a vacancy on the Al site 4j", "the added resistivity in the dilute limit, in µΩ·cm per at.%, as a mean over directions": {"r²SCAN": 32.1, "PBEsol": 30.6, "RPBE": 31.9, "LAK": 32.6}, "the methods' range, as % of their mean": 6, "that resistivity along each axis, in r²SCAN": {"a": 25.0, "b": 31.8, "c": 39.3}, "that resistivity from the small cell, in r²SCAN": {"relaxed": 31.6, "with the host's atoms left on their sites": 31.5}, "the relaxed defect, in r²SCAN": {"nearest atoms' distances from it, Å (and those of their sites in the perfect crystal)": ["1 Al at 1.98 (2.01)", "2 Ti at 2.03 (1.96)", "1 Al at 2.06 (1.98)", "1 Ti at 2.10 (2.14)"], "largest move of a host atom, Å": 0.08, "distance from the site's middle, Å": 2.01, "swelling of the crystal at a fixed number of sites, Å³, from the stress": 2.5, "Bader charge, e": -2.5, "host atoms' median Bader charges, e": {"Ti": 0.85}}, "search": {"starts": 9, "of which ended in this form": 2, "next lowest ends, in r²SCAN": [{"eV higher, in the small cell": 0.21, "nearest atoms": {"Al": 2, "Ti": 4}, "shortest distance, Å": 2.01}, {"eV higher, in the small cell": 0.36, "nearest atoms": {"Al": 2, "Ti": 4}, "shortest distance, Å": 2.0}, {"eV higher, in the small cell": 0.71, "nearest atoms": {"Al": 3, "Ti": 2}, "shortest distance, Å": 1.98}]}}], "where it sits": {"about": "Each place's energy over the lowest one's, in eV, with any host atom that it replaces returned to the crystal. Vibrations are left out, and this doesn't say how much dissolves. The energies depend on the host's chemical potentials, and are given at the two outer bounds, where one of its own point defects costs nothing. A compound that forms a second phase first can stop an eV or more short of either. A functional is left out if those defects lack it, or if in it they would form by themselves. A place that is lowest at both bounds is lowest at any composition, and otherwise these don't settle it.", "at the bound that is rich in Al": {"between the sites": {"r²SCAN": 0.0, "PBEsol": 0.0, "RPBE": 0.0}, "bound to a vacancy on the Ti site": {"r²SCAN": 0.51, "PBEsol": 0.66, "RPBE": 0.44}, "begun on the Al site 2b, with a host atom displaced": {"r²SCAN": 2.02, "PBEsol": 1.94, "RPBE": 1.75}, "in a hole 2.0 Å from a vacancy on the Al site 2d": {"r²SCAN": 2.38, "PBEsol": 2.45, "RPBE": 2.15}, "bound to a vacancy on the Al site 4j": {"r²SCAN": 2.24, "PBEsol": 2.23, "RPBE": 1.98}}, "at the bound that is rich in Ti": {"between the sites": {"r²SCAN": 0.0, "PBEsol": 0.0, "RPBE": 0.0}, "bound to a vacancy on the Ti site": {"r²SCAN": 2.05, "PBEsol": 2.12, "RPBE": 1.84}, "begun on the Al site 2b, with a host atom displaced": {"r²SCAN": 1.25, "PBEsol": 1.2, "RPBE": 1.05}, "in a hole 2.0 Å from a vacancy on the Al site 2d": {"r²SCAN": 1.61, "PBEsol": 1.72, "RPBE": 1.45}, "bound to a vacancy on the Al site 4j": {"r²SCAN": 1.47, "PBEsol": 1.5, "RPBE": 1.28}}, "halfway between those": {"between the sites": {"r²SCAN": 0.0, "PBEsol": 0.0, "RPBE": 0.0}, "bound to a vacancy on the Ti site": {"r²SCAN": 1.28, "PBEsol": 1.39, "RPBE": 1.14}, "begun on the Al site 2b, with a host atom displaced": {"r²SCAN": 1.63, "PBEsol": 1.57, "RPBE": 1.4}, "in a hole 2.0 Å from a vacancy on the Al site 2d": {"r²SCAN": 1.99, "PBEsol": 2.08, "RPBE": 1.8}, "bound to a vacancy on the Al site 4j": {"r²SCAN": 1.85, "PBEsol": 1.86, "RPBE": 1.63}}}, "series": ["The resistivity of C between the sites in conductors for wiring", "The resistivity of foreign atoms between the sites of Al2Ti", "The resistivity of C in place of an atom in conductors for wiring", "The resistivity of foreign atoms on the Ti site of Al2Ti", "The resistivity of foreign atoms on the Al site 2b of Al2Ti", "The resistivity of foreign atoms on the Al site 2d of Al2Ti", "The resistivity of foreign atoms on the Al site 4j of Al2Ti"], "structures, in r²SCAN": {"crystal": {"primitive vectors, Å": [[3.9157, 0.0, 0.0], [0.0, 0.0, 3.9897], [1.9578, -6.0389, 0.0]], "atoms, Å": ["Ti 1.9578 -4.1496 0", "Ti 3.9157 -1.8893 0", "Al 1.9578 0 0", "Al 0 0 1.9949", "Al 1.9578 -2.084 1.9949", "Al 3.9157 -3.9549 1.9949"], "supercell, in primitive vectors": [[-3, 3, 0], [3, 3, 0], [-2, 0, -2]]}, "C between the sites": {"place in the crystal, Å": [1.958, -1.991, 0.0], "nearest atoms, from there": ["C 0 0 0", "Al 0 2.014 0", "Al 0 -0.103 2.039", "Al 0 -0.103 -2.039", "Ti 2.045 0.14 0", "Ti -2.045 0.14 0", "Ti 0 -2.183 0", "Al 1.992 -1.988 2.004", "Al 1.992 -1.988 -2.004", "Al -1.992 -1.988 -2.004", "Al -1.992 -1.988 2.004", "Al 1.995 2.016 -2.009", "Al 1.995 2.016 2.009", "Al -1.995 2.016 2.009", "Al -1.995 2.016 -2.009", "Ti -1.964 3.865 0", "Ti 1.964 3.865 0", "Al 3.942 -0.096 -2.009", "Al 3.942 -0.096 2.009", "Al -3.942 -0.096 -2.009", "Al -3.942 -0.096 2.009", "Ti -1.964 0.108 3.971", "Ti 1.964 0.108 3.971", "Ti 1.964 0.108 -3.971", "Ti -1.964 0.108 -3.971"]}, "C bound to a vacancy on the Ti site": {"place in the crystal, Å": [1.958, -4.15, 0.0], "nearest atoms, from there": ["C 0 2.126 0", "Al -1.924 -1.803 0", "Al 1.924 -1.803 0", "Al 0 -1.828 -1.952", "Al 0 -1.828 1.952", "Al 0 1.99 2.001", "Al 0 1.99 -2.001", "Al 2.002 0.157 2.008", "Al 2.002 0.157 -2.008", "Al -2.002 0.157 -2.008", "Al -2.002 0.157 2.008", "Ti 2.023 2.277 0", "Ti -2.023 2.277 0", "Ti 0 -3.746 0", "Ti 3.962 -0.005 0", "Ti -3.962 -0.005 0", "Ti 0 -0.008 3.98", "Ti 0 -0.008 -3.98", "Al 0 4.176 0", "Al 3.922 -1.885 1.991", "Al 3.922 -1.885 -1.991", "Al -3.922 -1.885 -1.991", "Al -3.922 -1.885 1.991", "Al 1.958 -1.887 3.98", "Al -1.958 -1.887 -3.98", "Al -1.958 -1.887 3.98", "Al 1.958 -1.887 -3.98"]}, "C begun on the Al site 2b, with a host atom displaced": {"place in the crystal, Å": [1.958, 0.0, 0.0], "nearest atoms, from there": ["Ti 0.109 -0.059 0", "C 0.021 2.007 0", "Ti -2.042 1.857 0", "Ti -2.004 -1.907 0", "Al -1.93 -0.04 1.985", "Al -1.93 -0.04 -1.985", "Ti 2.082 1.879 0", "Al 1.965 -0.054 -2.012", "Al 1.965 -0.054 2.012", "Al 0.008 -2.045 1.994", "Al 0.008 -2.045 -1.994", "Al 0.023 2.017 -2.037", "Al 0.023 2.017 2.037", "Al 3.833 -0.163 0", "Al -3.957 -0.034 0", "Al 0.008 -0.026 3.986", "Al 0.008 -0.026 -3.986", "Ti -0.026 -4.111 0", "Ti 0.001 4.142 0", "Al 1.956 -3.935 1.985", "Al 1.956 -3.935 -1.985", "Ti -1.955 1.879 -3.988", "Ti -1.955 1.879 3.988", "Al -1.963 -3.945 -2.001", "Al -1.963 -3.945 2.001", "Al -1.975 3.953 -2.007", "Al -1.975 3.953 2.007"]}, "C in a hole 2.0 Å from a vacancy on the Al site 2d": {"place of the site that lost its atom, Å": [0.0, 0.0, 1.995], "nearest atoms, from there": ["C 0 0 -2.017", "Al -1.905 0 1.912", "Al 1.905 0 1.912", "Al 1.949 0 -1.874", "Al -1.949 0 -1.874", "Ti 0 -1.951 2.001", "Ti 0 1.951 2.001", "Ti 0 2.007 -2.01", "Ti 0 -2.007 -2.01", "Al 1.93 2.11 0.025", "Al -1.93 2.11 0.025", "Al 1.93 -2.11 0.025", "Al -1.93 -2.11 0.025", "Al 3.915 0 0.019", "Al -3.915 0 0.019", "Al 0 0 3.945", "Al 0 3.975 0.016", "Al 0 -3.975 0.016", "Al 0 0 -4.029", "Ti 3.884 1.896 -1.983", "Ti -3.884 1.896 -1.983", "Ti 3.884 -1.896 -1.983", "Ti -3.884 -1.896 -1.983", "Ti 3.909 1.892 1.996", "Ti -3.909 1.892 1.996", "Ti 3.909 -1.892 1.996", "Ti -3.909 -1.892 1.996"]}, "C bound to a vacancy on the Al site 4j": {"place in the crystal, Å": [1.958, -2.084, 1.995], "nearest atoms, from there": ["C 0 0.072 -2.01", "Al 1.928 -1.828 0.008", "Al -1.928 -1.828 0.008", "Al 0 2.025 1.946", "Al 0 2.053 -1.939", "Ti -1.988 0.176 2.011", "Ti 1.988 0.176 2.011", "Ti 0 -2.032 -1.997", "Al 1.981 2.068 0.019", "Al -1.981 2.068 0.019", "Ti 2.022 0.214 -2.024", "Ti 0 -2.047 2.01", "Ti -2.022 0.214 -2.024", "Al 3.916 0.004 0.009", "Al -3.916 0.004 0.009", "Al 0 -3.93 0", "Al 0 0.006 3.969", "Al 0 0 -4.067", "Al 0 4.152 0.011", "Al -1.962 -1.87 3.995", "Al 1.962 -1.87 3.995", "Ti -1.954 3.946 -1.99", "Al 1.956 -3.944 1.992", "Ti 1.954 3.946 -1.99", "Al -1.956 -3.944 1.992", "Al -1.963 -3.948 -1.988", "Al 1.963 -3.948 -1.988"]}}, "run_times": ["r²SCAN relaxation of the perfect crystal in our DFT code (6 atoms): 32 s on 8 vCPUs (AMD EPYC).", "r²SCAN relaxations from several starts, without symmetry, in our DFT code, 6 runs (72 to 73 atoms): 317 to 3,539 s each on 16 vCPUs (AMD EPYC, AMD EPYC 9R45, Intel Xeon, Intel Xeon 6975P-C).", "r²SCAN search for lower electronic states in our DFT code, 5 runs (72 to 73 atoms): 361 to 1,005 s each on 16 vCPUs (AMD EPYC, Intel Xeon, Intel Xeon 6975P-C, Intel Xeon Platinum 8375C).", "PBEsol stresses of the perfect crystal, for its volume, in our DFT code (6 atoms): 42 s on 8 vCPUs (AMD EPYC).", "PBEsol search for lower electronic states in our DFT code, 5 runs (72 to 73 atoms): 159 to 314 s each on 16 vCPUs (Intel Xeon, Intel Xeon 6975P-C).", "RPBE stresses of the perfect crystal, for its volume, in our DFT code (6 atoms): 44 s on 8 vCPUs (AMD EPYC).", "RPBE search for lower electronic states in our DFT code, 5 runs (72 to 73 atoms): 128 to 373 s each on 16 vCPUs (AMD EPYC, Intel Xeon, Intel Xeon 6975P-C).", "r²SCAN relaxation in our DFT code, 8 runs (216 to 217 atoms): 366 to 747 s each on 16 vCPUs (AMD EPYC 9755, Intel Xeon, Intel Xeon 6975P-C).", "r²SCAN residual resistivity in our DFT code, 14 runs (72 to 217 atoms): 106 to 1,039 s each on 16 vCPUs (AMD EPYC, AMD EPYC 9755, Intel Xeon, Intel Xeon 6975P-C).", "PBEsol residual resistivity in our DFT code, 5 runs (216 to 217 atoms): 279 to 627 s each on 16 vCPUs (AMD EPYC, Intel Xeon).", "RPBE residual resistivity in our DFT code, 5 runs (216 to 217 atoms): 424 to 1,229 s each on 16 vCPUs (AMD EPYC, AMD EPYC 9755, Intel Xeon, Intel Xeon 6975P-C, Intel Xeon Platinum 8375C).", "LAK stresses of the perfect crystal, for its volume, in our DFT code (6 atoms): 41 s on 8 vCPUs (AMD EPYC).", "LAK residual resistivity in our DFT code, 5 runs (216 to 217 atoms): 325 to 892 s each on 16 vCPUs (AMD EPYC, AMD EPYC 9755, Intel Xeon, Intel Xeon 6975P-C).", "r²SCAN single point on the perfect supercell in our DFT code, 2 runs (72 to 216 atoms): 17 to 56 s each on 16 vCPUs (AMD EPYC).", "PBEsol single point on the perfect supercell in our DFT code (216 atoms): 39 s on 16 vCPUs (AMD EPYC).", "RPBE single point on the perfect supercell in our DFT code (216 atoms): 32 s on 16 vCPUs (AMD EPYC).", "r²SCAN stresses of the perfect crystal, for its volume, in our DFT code (6 atoms): 106 s on 8 vCPUs (AMD EPYC)."]}